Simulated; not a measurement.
{"material": "amorphous SiO₂/largely crystalline HfO₂ with an oxide layer of 50% Ce and 50% Yb, at 3.6×10¹⁴ cations/cm²", "family": "thinner and thicker dipole layers between amorphous silica and largely crystalline hafnia", "design": {"dopant": "Ce", "codopant": "Yb", "share": 50, "cations": 4}, "added_cations_1e14_per_cm2": {"Ce": 1.81, "Yb": 1.81}, "method": "Learned potentials made this structure. NEP89 quenched the two films, and PET-MAD relaxed them, and then, with every mass set to 25 u, melted the middle of the stack at 5000 K, held it at 3200 K for 4.5 ps, cooled it to 1400 K in 9 ps and then to 100 K, and relaxed it. r²SCAN in VASP at 420 eV (PAW, Γ point, dipole correction) then relaxed it for up to 12 steps, towards 0.12 eV/Å. Atoms tagged 0 stayed where the potentials put them, and those tagged 2 moved as one body. A threshold shift is the vacuum step of a blank, which is the same stack with a layer of HfO₂, less this stack's. The learned potential is poor for open 4f shells, so it melted Lu in place of Yb, and only the DFT relaxation tells the two apart. There Yb is trivalent, with its 4f electrons held in the core, so their levels are left out of the gap. Our DFT code has no PAW file of Eu, Gd or Yb with 4f in the core, so VASP calculated these cells. The undoped ones are our DFT code's. The blank's layer has as many cations as this one. What HSE06 adds to the blank is taken from a blank with eight. No cell was tested for whether bonds still join the silica to the hafnia.", "check_against_measurements": "At this dose the method failed its check. With La, Al and Y, mean shifts from the blank were 0.165 V off, where predicting no shift gives 0.166, though the three came out in the measured order. From the stack with no layer, which wasn't the check's zero, they were 0.05 V off. The measured values were interpolated or scaled from other doses, and the other elements and quantities are unchecked at this one. No measured shift was compared for Ce. No measured shift was compared for Yb.", "limits": "There is no silicon channel, gate metal or fixed charge, and the layer was put at the interface by hand. The potentials have no explicit long-range electrostatics. PET-MAD's energies favour large dipoles more than r²SCAN's do, so it probably exaggerates differences between layers. The slab's free faces can set its gap. The melt's height is fixed by an assumed volume for each oxide, which the added thickness mostly repeats.", "note": "This is one small glass. Its step scatters from glass to glass by 0.6 to 1.2 V, depending on the layer, so only the mean of many is a prediction. A state's shares are of its weight inside VASP's PAW spheres, and another division would give other shares.", "zero_of_the_shifts": "The blank only adds HfO₂ to HfO₂, which should shift nothing, yet its vacuum step lies 0.21 ± 0.05 V from that of the stack with no layer, for an unknown cause. So the zero of these shifts is unsure by about that much, and those from the blank were mostly more negative than the measured ones.", "threshold_shift_of_all_cells_V": {"mean": -0.228, "standard_error": 0.074, "cells": 122, "mean_from_the_stack_with_no_layer": -0.015}, "r2SCAN": {"vacuum_step_hafnia_less_silica_eV": -0.711, "slab_gap_eV": 0.991, "highest_filled_state_shares": {"Si": 0.0, "O": 0.94, "Hf": 0.06, "Ce": 0.0, "Yb": 0.0}, "lowest_empty_state_shares": {"Si": 0.0, "O": 0.02, "Hf": 0.0, "Ce": 0.98, "Yb": 0.0}, "threshold_shift_V": -1.247, "largest_force_left_eV_per_angstrom": 0.118, "dopants": {"Ce": {"effective_coordination_number": 3.71, "oxygen_bond_angstrom": 2.175, "share_of_its_oxygens_on_Si": 0.78, "share_of_its_oxygens_on_Hf": 0.22}, "Yb": {"effective_coordination_number": 4.55, "oxygen_bond_angstrom": 2.147, "share_of_its_oxygens_on_Si": 0.89, "share_of_its_oxygens_on_Hf": 0.44}}, "Si_O_Si_bridges": 39, "oxygens_on_one_Si": 18, "O_O_bonds": 0}, "structure_from_the_learned_potentials": {"cell_angstrom": [10.5, 10.5, 28.0], "elements": "Si Si Si O Si O Si O O O O Si Si Si Si O O Si O Si Si O O Si O Si O O Si O O Si O Si O Si Si O Si Si Si O O O O O O O O Si O O O O Si O O O O O O O O O O O O O O O O O O Hf Hf O O O O O O O O O Hf O O O O O O O O Hf O O O Hf O Hf O O Hf O Hf Hf Hf O O O Hf O O Hf Hf O O Hf O O Hf Hf O O O Hf Hf O O Hf Hf O Hf O O O O Hf Hf O O Hf O O Ce O O Ce O O O Yb O O Yb", "tags": "10111100011101110101110110100110100001000111000001010100100100000101011121111211211122212221211122121122112222222211222211212111121121211212122111111111111", "positions_angstrom": [[4.586, 6.066, 10.604], [4.583, 10.281, 6.237], [7.893, 2.304, 13.328], [0.647, 0.903, 11.049], [8.929, 9.114, 15.153], [8.201, 4.122, 10.223], [7.96, 3.932, 8.623], [3.571, 0.845, 5.479], [2.392, 4.998, 7.741], [9.106, 1.88, 12.346], [5.763, 6.823, 9.778], [8.717, 1.347, 15.851], [2.43, 1.911, 5.996], [5.08, 1.599, 13.032], [4.286, 3.039, 10.583], [2.877, 0.501, 9.808], [4.439, 0.126, 7.84], [3.06, 6.665, 15.187], [9.932, 1.533, 7.495], [8.26, 4.753, 11.743], [9.562, 0.684, 11.356], [4.553, 6.609, 12.115], [4.771, 2.489, 9.018], [1.606, 10.227, 10.458], [2.77, 3.383, 11.036], [3.667, 1.329, 8.642], [3.211, 6.319, 9.811], [2.744, 3.464, 5.568], [8.448, 7.494, 6.794], [1.486, 6.64, 15.696], [4.729, 3.09, 13.59], [3.612, 7.319, 6.524], [9.434, 7.613, 10.782], [7.721, 10.218, 6.055], [0.664, 5.128, 5.875], [2.115, 6.365, 8.573], [6.062, 6.389, 8.263], [8.313, 0.082, 14.893], [2.249, 4.91, 6.116], [8.604, 1.15, 8.349], [9.87, 1.815, 5.892], [4.014, 6.573, 16.538], [0.693, 9.225, 9.509], [9.34, 9.779, 12.097], [9.361, 3.34, 5.554], [0.924, 1.578, 5.427], [7.606, 2.42, 8.164], [9.434, 7.773, 8.072], [8.337, 8.736, 5.753], [10.278, 7.841, 9.437], [4.711, 6.505, 7.402], [5.064, 4.489, 10.839], [7.852, 10.403, 7.668], [7.341, 3.716, 12.712], [9.651, 4.77, 6.298], [9.295, 4.494, 7.87], [0.732, 6.528, 9.321], [6.132, 10.405, 5.71], [3.072, 6.178, 5.468], [7.274, 6.011, 12.063], [4.128, 8.732, 5.938], [7.008, 7.414, 7.488], [8.808, 6.131, 5.963], [6.715, 4.896, 8.252], [2.352, 7.602, 7.534], [1.476, 6.509, 12.626], [8.712, 0.802, 5.312], [2.114, 9.28, 11.685], [2.51, 1.845, 7.623], [8.828, 0.816, 9.905], [8.416, 2.582, 14.838], [9.794, 4.799, 12.242], [8.713, 1.704, 22.615], [0.53, 8.378, 17.057], [3.626, 0.058, 18.434], [9.952, 5.06, 19.033], [4.299, 0.255, 13.578], [8.683, 3.455, 20.66], [3.334, 8.19, 14.492], [7.297, 4.263, 17.863], [1.029, 8.69, 22.688], [3.529, 5.477, 14.195], [2.103, 4.1, 17.368], [2.364, 1.632, 17.944], [4.838, 5.192, 21.144], [8.717, 8.697, 22.624], [8.68, 10.444, 20.668], [9.648, 6.794, 17.078], [5.958, 3.446, 20.848], [3.468, 1.697, 22.626], [8.686, 6.955, 20.659], [4.719, 1.64, 19.076], [0.713, 6.949, 20.859], [8.862, 3.359, 18.476], [1.646, 6.946, 18.243], [6.281, 5.408, 14.956], [3.469, 8.688, 22.615], [7.427, 6.946, 22.241], [2.29, 9.404, 17.092], [10.093, 5.201, 21.146], [4.647, 0.065, 16.747], [0.09, 8.968, 15.071], [7.422, 3.45, 22.241], [3.434, 6.926, 20.666], [8.15, 7.367, 18.465], [3.38, 10.147, 15.382], [10.093, 8.696, 21.157], [3.428, 10.449, 20.67], [3.429, 3.437, 20.661], [3.467, 5.184, 22.621], [10.094, 1.698, 21.153], [1.027, 1.699, 22.683], [1.024, 5.198, 22.678], [7.425, 10.448, 22.249], [3.609, 6.983, 18.506], [8.782, 9.037, 16.805], [0.706, 3.448, 20.862], [2.178, 10.444, 22.258], [6.278, 8.694, 22.672], [0.707, 10.446, 20.875], [5.84, 5.123, 16.853], [0.555, 5.364, 17.313], [6.272, 5.197, 22.67], [2.248, 1.148, 15.138], [8.714, 5.205, 22.611], [5.408, 4.97, 13.325], [3.644, 3.265, 18.424], [5.928, 9.11, 11.776], [1.157, 3.56, 14.553], [2.177, 6.94, 22.251], [8.711, 10.421, 18.529], [10.14, 8.916, 18.885], [4.837, 1.698, 21.15], [7.378, 9.068, 18.98], [6.275, 1.703, 22.674], [9.771, 1.617, 19.108], [4.732, 3.496, 16.872], [4.845, 8.692, 21.148], [1.262, 2.371, 16.3], [5.953, 10.447, 20.864], [4.374, 8.716, 19.025], [2.177, 3.444, 22.249], [5.959, 6.942, 20.85], [4.458, 5.196, 18.952], [0.307, 8.03, 12.857], [6.466, 6.805, 17.801], [8.451, 8.061, 14.039], [1.417, 4.25, 12.728], [10.074, 3.636, 16.884], [7.941, 1.449, 17.285], [6.65, 1.295, 13.292], [7.658, 8.164, 12.008], [4.888, 1.79, 11.426], [10.246, 1.052, 16.311], [4.09, 8.775, 12.44]]}, "structure_after_r2SCAN": {"cell_angstrom": [10.5, 10.5, 28.0], "elements": "Si Si Si O Si O Si O O O O Si Si Si Si O O Si O Si Si O O Si O Si O O Si O O Si O Si O Si Si O Si Si Si O O O O O O O O Si O O O O Si O O O O O O O O O O O O O O O O O O Hf Hf O O O O O O O O O Hf O O O O O O O O Hf O O O Hf O Hf O O Hf O Hf Hf Hf O O O Hf O O Hf Hf O O Hf O O Hf Hf O O O Hf Hf O O Hf Hf O Hf O O O O Hf Hf O O Hf O O Ce O O Ce O O O Yb O O Yb", "tags": "10111100011101110101110110100110100001000111000001010100100100000101011121111211211122212221211122121122112222222211222211212111121121211212122111111111111", "positions_angstrom": [[4.599, 6.095, 10.597], [4.583, 10.281, 6.237], [7.996, 2.352, 13.319], [0.689, 0.927, 10.983], [9.183, 9.209, 15.122], [8.232, 4.124, 10.214], [7.96, 3.932, 8.623], [3.571, 0.845, 5.479], [2.392, 4.998, 7.741], [9.172, 1.91, 12.302], [5.765, 6.851, 9.763], [8.93, 1.452, 15.803], [2.43, 1.911, 5.996], [5.2, 1.659, 13.003], [4.363, 3.05, 10.571], [2.926, 0.475, 9.816], [4.439, 0.126, 7.84], [3.28, 6.754, 15.085], [9.932, 1.533, 7.495], [8.323, 4.772, 11.717], [9.614, 0.708, 11.324], [4.621, 6.683, 12.085], [4.771, 2.489, 9.018], [1.627, 10.226, 10.426], [2.841, 3.346, 11.031], [3.667, 1.329, 8.642], [3.207, 6.315, 9.819], [2.744, 3.464, 5.568], [8.448, 7.494, 6.794], [1.712, 6.731, 15.577], [4.818, 3.14, 13.548], [3.612, 7.319, 6.524], [9.502, 7.627, 10.795], [7.721, 10.218, 6.055], [0.664, 5.128, 5.875], [2.115, 6.365, 8.573], [6.062, 6.389, 8.263], [8.56, 0.171, 14.843], [2.249, 4.91, 6.116], [8.604, 1.15, 8.349], [9.87, 1.815, 5.892], [4.27, 6.71, 16.404], [0.729, 9.216, 9.477], [9.442, 9.802, 12.082], [9.361, 3.34, 5.554], [0.924, 1.578, 5.427], [7.606, 2.42, 8.164], [9.434, 7.773, 8.072], [8.337, 8.736, 5.753], [10.298, 7.839, 9.422], [4.711, 6.505, 7.402], [5.09, 4.525, 10.837], [7.852, 10.403, 7.668], [7.413, 3.744, 12.69], [9.651, 4.77, 6.298], [9.295, 4.494, 7.87], [0.724, 6.506, 9.306], [6.132, 10.405, 5.71], [3.072, 6.178, 5.468], [7.349, 6.042, 12.02], [4.128, 8.732, 5.938], [7.008, 7.414, 7.488], [8.808, 6.131, 5.963], [6.715, 4.896, 8.252], [2.352, 7.602, 7.534], [1.565, 6.532, 12.566], [8.712, 0.802, 5.312], [2.137, 9.29, 11.666], [2.51, 1.845, 7.623], [8.838, 0.809, 9.9], [8.607, 2.672, 14.784], [9.859, 4.806, 12.21], [9.096, 1.902, 22.452], [0.852, 8.475, 17.013], [4.027, 0.24, 18.282], [10.357, 5.16, 18.896], [4.387, 0.308, 13.456], [9.066, 3.652, 20.498], [3.506, 8.268, 14.366], [7.668, 4.576, 17.757], [1.411, 8.888, 22.526], [3.685, 5.52, 14.126], [2.387, 4.187, 17.221], [2.705, 1.756, 17.823], [5.22, 5.39, 20.982], [9.099, 8.894, 22.462], [9.063, 10.641, 20.506], [9.967, 6.927, 17.023], [6.34, 3.643, 20.686], [3.85, 1.894, 22.464], [9.068, 7.152, 20.496], [5.067, 1.836, 18.914], [1.096, 7.146, 20.697], [9.169, 3.545, 18.367], [1.977, 7.048, 18.099], [6.456, 5.523, 14.834], [3.851, 8.885, 22.452], [7.81, 7.143, 22.078], [2.62, 9.482, 17.02], [10.476, 5.398, 20.983], [4.908, 0.216, 16.527], [0.345, 9.062, 14.995], [7.804, 3.648, 22.078], [3.816, 7.123, 20.504], [8.402, 7.542, 18.314], [3.559, 10.216, 15.284], [10.476, 8.893, 20.995], [3.81, 10.647, 20.507], [3.811, 3.634, 20.498], [3.849, 5.381, 22.458], [10.476, 1.895, 20.99], [1.409, 1.896, 22.52], [1.406, 5.396, 22.516], [7.807, 10.645, 22.086], [3.934, 7.188, 18.366], [9.024, 9.125, 16.752], [1.088, 3.645, 20.7], [2.56, 10.641, 22.096], [6.66, 8.891, 22.51], [1.089, 10.643, 20.712], [6.134, 5.322, 16.77], [0.857, 5.464, 17.155], [6.655, 5.394, 22.508], [2.383, 1.187, 15.054], [9.096, 5.402, 22.449], [5.511, 5.016, 13.277], [3.958, 3.442, 18.283], [6.08, 9.18, 11.752], [1.361, 3.62, 14.508], [2.559, 7.137, 22.089], [9.07, 10.596, 18.425], [10.522, 9.126, 18.754], [5.219, 1.895, 20.988], [7.745, 9.239, 18.92], [6.657, 1.9, 22.511], [10.124, 1.816, 18.958], [5.072, 3.673, 16.763], [5.227, 8.889, 20.986], [1.504, 2.434, 16.264], [6.335, 10.644, 20.702], [4.74, 8.905, 18.875], [2.56, 3.641, 22.087], [6.342, 7.14, 20.687], [4.791, 5.394, 18.776], [0.452, 8.101, 12.846], [6.706, 7.069, 17.618], [8.702, 8.12, 14.03], [1.508, 4.29, 12.668], [10.35, 3.752, 16.748], [8.173, 1.595, 17.239], [6.751, 1.347, 13.358], [7.769, 8.185, 12.041], [5.055, 1.838, 11.392], [10.454, 1.126, 16.289], [4.214, 8.866, 12.325]]}, "run_times": ["melt and quench of 2 cells with the learned potential PET-MAD, 64 runs (155 atoms): 1,972 to 4,486 s each on 4 vCPUs (AMD EPYC, Intel Xeon).", "r²SCAN relaxation in VASP, 128 runs (155 atoms): 1,279 to 12,850 s each on 16 vCPUs (AMD EPYC, Intel Xeon).", "HSE06 single point in VASP, 4 runs (155 atoms): 1,274 to 2,523 s each on 16 vCPUs (AMD EPYC, Intel Xeon)."]}